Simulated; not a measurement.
{"formula": "CsTlNbCl6", "space_group": "C2/c", "property": "effective masses", "method": {"name": "r²SCAN+rVV10 without spin–orbit coupling or phonons, as the bare bands' conductivity masses, averaged over each edge's carriers at 300 K", "program": "The DFT code and BoltzTraP2 26.3.1"}, "notes": ["A carrier's mass is the harmonic mean over directions.", "The distance to the next band is the least at one k-point, among the states within 0.1 eV of the edge.", "A density-of-states mass is that of one band with both spins which would hold as many carriers.", "Spin–orbit coupling on its heavy atoms can change the masses markedly.", "The moments are held in their order, which a real crystal may have lost at 300 K. Another order, even of nearly the same energy, can halve or double a heavy mass.", "Values are capped at 50 mₑ. A heavier mass is only rough, and the interpolation's noise can make it far too light.", "Coordinates of k are in the reciprocal axes of the conventional cell.", "The remaining notes are on the crystal's structure and ground state.", "Without a U, the gap in r²SCAN+rVV10 of a compound with moments on an open d shell can be several times too narrow.", "r²SCAN+rVV10 can choose the wrong magnetic order, or give one to a crystal that really has none."], "caution": "Some of these results are doubtful; see the notes after them.", "structure": {"cell": {"a": 8.329, "b": 10.824, "c": 13.104, "beta": 95.51}, "sites": [["Cs", "4a", 0, 0, 0], ["Tl", "4e", 0, 0.2647, 0.25], ["Nb", "4e", 0, 0.657, 0.25], ["Cl", "8f", 0.1561, 0.4955, 0.342], ["Cl", "8f", 0.1731, 0.3357, 0.6137], ["Cl", "8f", 0.1743, 0.1902, 0.8426]], "relaxed_in": "r²SCAN+rVV10", "starting_structure": "a calculated one from the Alexandria database"}, "values": {"electron_mass_mₑ": 9.2, "electron_masses_by_direction_mₑ": {"at 12° from the normal to the bc plane": 5.3, "at 12° from c": 13, "along b": 16}, "electron_density_of_states_mass_mₑ": 7.9, "effective_density_of_conduction_states_at_300_K_per_cm3": 5.5e+20, "conduction_bottom_at": "near k = (0.43, 0, −0.25)", "distance_to_the_next_conduction_band_of_its_spin_eV": 0.0, "distance_to_the_conduction_bottom_of_the_other_spin_eV": 0.45, "hole_mass_mₑ": 5.1, "hole_masses_by_direction_mₑ": {"along b": 3.2, "normal to the bc plane": 3.8, "along c": "over 50"}, "hole_density_of_states_mass_mₑ": 3.2, "effective_density_of_valence_states_at_300_K_per_cm3": 1.4e+20, "valence_top_at": "zone-boundary point k = (0, 1, 0)", "distance_to_the_next_valence_band_of_its_spin_eV": 0.0, "distance_to_the_valence_top_of_the_other_spin_eV": 2.11}, "ground_state": {"method": "r²SCAN+rVV10", "program": "dft", "energy_above_hull_meV_per_atom": 93, "magnetic_order": "ferromagnetic", "kind_of_order_is_decided_in_this_method": false}, "notes_on_the_results": {"notes": ["Holes, whose edge lies at the zone-boundary point k = (0, 1, 0): 3.25 mₑ along b, 3.75 normal to the bc plane and 53 along c, with a harmonic mean of 5.06. Their density-of-states mass, that of one band with both spins which would hold as many carriers as all their valleys do, is 3.17 mₑ. At the edge's own wavevector, the next band of its spin lies 0.03 eV lower. Among the states within 0.1 eV of the edge, that vertical distance falls to zero. The other spin's edge lies about 2.11 eV lower.", "The gap of these bands, 0.44 eV, is well under HSE06's, 1.56, so their edges may be other states than the real ones, or have other shapes.", "The remaining notes are on the crystal's structure and ground state.", "The crystal's relaxation moved far from the starting structure.", "The crystal's relaxation began in space group P-31c with 18 atoms in the primitive cell, and didn't keep that symmetry.", "The magnetic order is undecided, since the lowest states are too close to rank with confidence.", "The gap depends on the order: in r²SCAN+rVV10 and on the same k-points, another state, with opposed spins and no net moment, has a gap that is 0.05 eV wider."], "on_the_method": {"known_error": "We have no test on magnets or on bands as narrow as its electrons' and holes', whose masses depend strongly on the functional, and whose real carriers often hop as small polarons."}}, "run_times": {"this_property": ["r²SCAN+rVV10 single point with band energies, 6 runs (18 atoms, 72 k-points, spin-polarised): from 31 s (bands at 1 k-point) to 3.0 min (bands at 320 k-points) on 16 vCPUs (Intel Xeon), summing to 10 min.", "BoltzTraP2, band interpolation and Boltzmann transport (18 atoms, 8 bands, 339 irreducible k-points): 5 s on 4 vCPUs (Intel Xeon).", "Together these used 2.8 vCPU-hours."]}}